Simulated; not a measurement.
{"formula": "Ag2CdGeTe4", "space_group": "I-4", "property": "surface energy and band edges", "of": {"face": "(1 0 1)", "terminations": ["half a plane of Ag, with Te at 0.78 Å beneath it as cut", "half a plane of Ag, with Te at 0.83 Å beneath it as cut"]}, "method": {"name": "r²SCAN+rVV10 on a slab", "program": "dft"}, "notes": ["The cut leaves half of one plane on each side, and a face that ends in a whole plane can have very different values.", "The cut breaks 6.7 Ag–Te (2.75 to 2.80 Å) and 2.2 Cd–Te (2.81 Å) bonds per nm², for the two new faces together.", "The slab's two sides differ, so its energy and stress are their means, and any pair of numbers is in the order of the terminations.", "The slab is bare and stoichiometric. A learned potential (PET-OMat) chose its cut.", "The values leave out spin–orbit coupling.", "The remaining notes are on the crystal's structure and ground state.", "The ground state's two gaps alone don't show whether spin–orbit coupling has inverted the bands.", "r²SCAN+rVV10 puts Cu's and Ag's filled d levels too high, so such a compound's gap is typically 0.6 to 1.1 eV too narrow, and can close.", "With spin–orbit coupling a gap in r²SCAN+rVV10 is usually too narrow, unless the bands are inverted, so it needn't be nearer the real one than the gap without."], "caution": "Some of these results are doubtful; see the notes after them.", "values": {"mean_surface_energy_J_per_m2": null, "ionisation_energy_eV": null, "electron_affinity_eV": null}, "structure": {"cell": {"a": 6.387, "c": 12.422}, "sites": [["Ag", "2a", 0, 0, 0], ["Ag", "2c", 0, 0.5, 0.25], ["Cd", "2b", 0, 0, 0.5], ["Ge", "2d", 0, 0.5, 0.75], ["Te", "8g", 0.2334, 0.2579, 0.8699]], "relaxed_in": "r²SCAN+rVV10", "starting_structure": "a calculated one, made by putting other elements into a structure from the Materials Project or the Crystallography Open Database and relaxing it with the learned potential PET-OMat", "slab": {"atoms": 64, "thickness_A": 22.7, "surface_cell": {"a": 6.39, "b": 13.97, "gamma": 90.0}}}, "ground_state": {"method": "r²SCAN+rVV10", "program": "dft", "energy_above_hull_meV_per_atom": 6, "magnetic_order": "none"}, "notes_on_the_results": {"notes": ["As cut, the slab seems to have an electric field inside, from a polar cut or from charge that passes between its sides, and it wasn't relaxed. Another termination of this face needn't have one. Such a field tilts a slab's levels, and makes its energy depend on its thickness. So its figures are unreliable, and none is given as a value."], "on_the_method": {"known_error": "None applies, since it gives no value."}}, "run_times": {"this_property": ["The learned potential PET-OMat, first guess at the structure, which DFT may not use (8 atoms): 11 s on 4 vCPUs (AMD EPYC).", "The learned potential PET-OMat, screening and relaxations of candidate slabs, 5 runs (at most 128 atoms): from 67 s (1 face) to 6.1 min (14 faces) on 16 vCPUs, summing to 13 min.", "r²SCAN+rVV10 single point, 37 runs: from 15 s (24 atoms, 6 k-points, cell with vacuum) to 6.6 min (80 atoms, 25 k-points, cell with vacuum) on 16 vCPUs (AMD EPYC), summing to 65 min.", "r²SCAN+rVV10 single point, 9 runs: from 22 s (8 atoms, 120 k-points) to 9.4 min (16 atoms, 432 k-points) on 4 vCPUs, summing to 27 min.", "r²SCAN+rVV10 relaxation in a fixed cell, 9 runs (cell with vacuum): from 45 s (24 atoms, 9 k-points, 6 steps) to 4.3 min (80 atoms, 6 k-points, 8 steps) on 16 vCPUs (AMD EPYC), summing to 16 min.", "HSE06 single point with band energies (8 atoms, 75 k-points, bands at 1 k-point): 27 s on 16 vCPUs (AMD EPYC).", "HSE06 single point (8 atoms, 75 k-points): 47 s on 16 vCPUs (AMD EPYC).", "r²SCAN+rVV10 single point with band energies (8 atoms, 75 k-points, bands at 1 k-point): 12 s on 4 vCPUs (AMD EPYC).", "r²SCAN+rVV10 single point with band energies, 3 runs (cell with vacuum): from 1.7 min (40 atoms, 15 k-points, bands at 17 k-points) to 5.0 min (80 atoms, 12 k-points, bands at 12 k-points) on 16 vCPUs (AMD EPYC), summing to 8.5 min.", "HSE06 single point, 3 runs (24 atoms, cell with vacuum): from 1.7 min (6 k-points) to 2.5 min (9 k-points) on 16 vCPUs (AMD EPYC), summing to 6.1 min.", "Together these used 31 vCPU-hours.", "These runs were for 10 cuts of its faces together."]}}